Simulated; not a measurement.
{"property": "capture of carriers at a defect's level", "host": "4H-SiC", "formula": "SiC", "space_group": "P6_3mc", "defect": "Ge on a site of Si next to an interstitial N", "symbol": "Ge_Si–N_i", "level": "(+1/0)", "lies_on": "the quasi-cubic site of Si", "series": ["Capture at the levels of Ge_Si–N_i in 4H-SiC", "Capture at the (+1/0) level of Ge_Si in 4H-SiC, alone and with a neighbouring defect", "Capture at the (+1/0) level of N_i in 4H-SiC, alone and with a neighbouring defect"], "method": "Every value is calculated by DFT, and not measured, in our plane-wave PAW DFT code. Each is under its method's name: the screened hybrid HSE06; DD-r²SCAN, which is r²SCAN with a share of 1/ε∞ = 0.151 of unscreened exact exchange; the middle-range hybrid HISS; or plain r²SCAN, whose gap is too narrow. The cell has 160 sites, on r²SCAN's lattice, with a shifted 2×2×2 k-mesh and smooth cutoffs centred on 480 eV (HSE06 and HISS) and 510 eV (DD-r²SCAN and r²SCAN). Each charge's start came from a search of many sites, shapes and spins in r²SCAN and HSE06, on an earlier build. HSE06 relaxed those starts. To find two states that a downhill path joins, one charge's structure is then given the other charge and relaxed. Each method relaxed both states at those spins, and followed each along the line through the minima, with closed shells kept unpolarised. Lower electronic states were searched for at both minima's structures, and not at the other points. The points take a looser SCF tolerance than the default, which moved a test's energy by under 0.2 meV. Where the carrier leaves its orbital on the defect, the difference of the two curves is extended as a straight line. Levels have Kumagai and Oba's correction (Phys. Rev. B 89, 195205), and count from that method's own band edges. The ions beyond the cell are added, as a second vibration that a point charge displaces, to the relaxation energies, Huang–Rhys factors, light, barriers and cross-sections. Cross-sections follow Alkauskas, Yan and Van de Walle (Phys. Rev. B 90, 075202), on each method's anharmonic curves. All take HSE06's electron–phonon coupling with the bands within 26 meV of the edge, uncorrected for the cell's charge, and a point charge's Sommerfeld factor at HSE06's harmonic mean mass. That analysis is by our own code. There is no spin–orbit coupling, dispersion term, vibrational entropy or narrowing of the gap by vibrations.", "lab_check": {"result": "This kind missed most of the marks that were set before it was compared with measurements. Only its levels passed. The figures are HSE06's, mostly for Si, Ge and GaN, and no gate oxide or silicon nitride was checked.", "levels": "Passed in HSE06 and DD-r²SCAN, and missed in the other two. 55 of 57 were found, and missed by 0.13 eV on average (10% of the gap), and by up to 0.67. DD-r²SCAN's missed by 0.13, HISS's by 0.18 and r²SCAN's by 0.28. Differences within a host missed by 0.14 eV, which is 90% of their mean size, though those over 0.2 eV had the right sign in 93% of pairs. The only three in oxides (Ga₂O₃ and ZnO) were all about 0.4 eV too shallow (34 to 71% of their depth). HSE06's gaps of GaN and AlN are 8% too narrow, and the other hybrids' 5 to 16% too wide. Oxides' gaps may be further off.", "relaxation_energies": "Missed. 20 were too large by 0.17 eV on average (53% of the measured mean), as an offset and not a factor, and the other hybrids' were larger still. In GaN about 0.07 eV of that comes from how the measured ones are defined. Changes within a host were good to 28%, and those over 0.1 eV had the right sign in 96% of pairs. Ten phonon energies were 37% too low, largely as they leave out the ions beyond the cell.", "light": "Missed. All 16 energies were too low, by 0.45 eV on average (17%; DD-r²SCAN's missed by 12% and HISS's by 11%) and by up to 1.3 in ZnO, though changes over 0.2 eV within a host all had the right sign. Ten widths in GaN were within 11% on average, but their order was unreliable.", "cross_sections": "Missed badly. 30 of 44 got a value. The 16 that release under three times their relaxation energy were off by a median factor of 10, and by up to 10⁵. The other 14 were off by a median factor of about 6,000, and by up to 10¹⁰ or more, nearly all too low, as were all 7 at attractive centres.", "barriers": "Missed. The cross-sections' own had a value for only 11, which missed by 0.02 eV on average, or as much as their size. Of the 16 classical barriers on the curves, 8 were under 0.1 eV, and the rest were 0.12 to 2.3 eV. So a high barrier or a small cross-section here doesn't show that the real capture is slow."}, "known_error": "A random sample, of 69 levels of 25 defects, was repeated in HSE06 in a cell about twice as large, at one k-point. In gaps over 2 eV the levels moved by 0.3% of the gap on average, the relaxation energies by 1.5% of their mean and the barriers by 5% of theirs. In narrower gaps those were 1.3%, 7% and 27%, the last mostly in a few cases. Cross-sections typically moved under twofold, but at worst by over 10⁵ (in Ge). By the later, fuller set of those repeats, about one in nine distances between the minima, and one in seven Huang–Rhys factors, moved by 10% or more. Searching 26 crossings in all coordinates changed their barriers by about 20% of their mean, and lowered 5 by over 0.1 eV. In a small cell, VASP's HSE06 repeated 172 sums of the two relaxation energies to 0.3% of their mean in the wider gaps, and to 0.5% in the narrower. In one more it ended in another electronic state, and was 55% higher. A barrier that rests on an extended curve is rough. Searching 61 defects again, with three times the random moves, found a lower state at 7 of their 183 stable charges (4%).", "definitions": "Q is the mass-weighted distance along the straight line from the higher charge's minimum (x = 0) to the lower's (x = 1). A charge's relaxation energy is its energy at the other's structure above its own minimum. Its phonon energy is from the cell's curvature along Q about that minimum, and its Huang–Rhys factor counts the phonons in its relaxation. A barrier on the curves is the least classical energy at which the two states meet, with the carrier at its band's edge. Tunnelling or a crossing off the line can make a real activation energy far lower, and a repulsive centre's field adds to it. Marcus's is (released − λ)²/4λ, for the mean relaxation energy λ, where the two are within twofold. A capture is inverted if it releases more than the final charge's relaxation energy. Light's energies are vertical ones, between the level and that band's edge. They're given where they lie in the gap and both charges keep the carrier on the defect, and don't show that it glows. A width is at half height, for a Gaussian. It takes one vibration along the line for all those in the cell, and so is narrower than they would give wherever soft and stiff ones both take part. A cross-section is for direct capture by many phonons alone, into one final structure, and is the coefficient over √(3kT/m), with the density-of-states mass. It leaves out capture through excited or hydrogen-like states, other vibrations, Auger capture and light, so a real one can be far larger. The carrier is taken to be in its band, though many oxides trap holes by themselves. A host's atom between the sites, with an empty site beside it, has sometimes just swung aside by about 1 Å, with its bonds whole. A small v is a vacancy.", "band_gap_eV": {"HSE06": 3.14, "DD-r²SCAN": 3.5, "HISS": 3.68, "r²SCAN": 2.61}, "level_above_valence_band_eV": {"HSE06": 0.99, "DD-r²SCAN": 1.02, "HISS": 1.15, "r²SCAN": 0.6}, "distance_between_the_minima_u½Å": {"HSE06": 0.81, "DD-r²SCAN": 0.76, "HISS": 0.79, "r²SCAN": 0.74}, "longest_move_of_an_atom_Å": {"HSE06": 0.07, "DD-r²SCAN": 0.07, "HISS": 0.07, "r²SCAN": 0.07}, "part_of_each_relaxation_energy_from_ions_beyond_the_cell_eV": 0.09, "states": [{"charge": 1, "net_spin_μB": 0, "structure_in_HSE06": "One N lies 0.72 Å from a 4-fold site of C, with 1 C at 1.30 Å and 2 Si at 1.74 to 1.78 Å. One Ge lies on a 4-fold site of Si, with 4 C at 1.90 to 1.93 Å. Those two atoms are 2.66 Å apart. Of the host's other atoms, these have drawn apart: Si–C from 1.90 to 2.55 Å and C–Si from 1.88 to 2.50 Å.", "relaxation_energy_eV": {"HSE06": 0.43, "DD-r²SCAN": 0.43, "HISS": 0.49, "r²SCAN": 0.37}, "phonon_energy_meV": {"HSE06": 66, "DD-r²SCAN": 70, "HISS": 73, "r²SCAN": 66}, "Huang_Rhys_factor": {"HSE06": 5.9, "DD-r²SCAN": 5.6, "HISS": 6.2, "r²SCAN": 5.0}}, {"charge": 0, "net_spin_μB": 1, "structure_in_HSE06": "One N lies 0.79 Å from a 4-fold site of C, with 1 C at 1.36 Å and 2 Si at 1.68 to 1.71 Å. One Ge lies on a 4-fold site of Si, with 4 C at 1.86 to 1.95 Å. Those two atoms are 2.68 Å apart. Of the host's other atoms, these have drawn apart: Si–C from 1.90 to 2.48 Å and C–Si from 1.88 to 2.50 Å.", "relaxation_energy_eV": {"HSE06": 0.47, "DD-r²SCAN": 0.46, "HISS": 0.52, "r²SCAN": 0.41}, "phonon_energy_meV": {"HSE06": 70, "DD-r²SCAN": 75, "HISS": 77, "r²SCAN": 71}, "Huang_Rhys_factor": {"HSE06": 6.1, "DD-r²SCAN": 5.8, "HISS": 6.3, "r²SCAN": 5.3}}], "electron_capture": {"reaction": "Ge_Si–N_i(+1) + e⁻ → Ge_Si–N_i(0)", "centre": "attractive", "energy_released_eV": {"HSE06": 2.15, "DD-r²SCAN": 2.48, "HISS": 2.53, "r²SCAN": 2.0}, "barrier_rests_on_an_extended_curve_in": "DD-r²SCAN and HISS", "Marcus's_barrier_eV": {"HSE06": 1.63, "DD-r²SCAN": 2.33, "HISS": 2.04, "r²SCAN": 1.68}, "emitted_light_eV": {"HSE06": 1.69, "DD-r²SCAN": 2.02, "HISS": 2.01, "r²SCAN": 1.59}, "its_width_at_0_K_eV": {"HSE06": 0.45, "DD-r²SCAN": 0.46, "HISS": 0.49, "r²SCAN": 0.43}, "absorbed_light_that_frees_the_carrier_eV": {"HSE06": 2.58, "DD-r²SCAN": 2.91, "HISS": 3.02, "r²SCAN": 2.37}, "doubts_on_the_cross_section": "In HSE06 the capture releases over three times its relaxation energy, where one vibration gives far too little, and other routes usually take over. An attractive centre often captures much faster through its hydrogen-like states.", "direct_multiphonon_cross_section_at_300_K_cm²": {"HSE06": 1.1e-22, "DD-r²SCAN": "under 1e-24", "HISS": 2.2e-24, "r²SCAN": 2.1e-22}, "in_HSE06": {"coupling_eV_per_u½Å": 0.024, "coupling_taken_at": "Ge_Si–N_i(0)", "Sommerfeld_factor_at_300_K": 9.5, "coefficient_at_300_K_cm³_per_s": 2.2e-15, "cross_section_cm²": {"150 K": 9.7e-23, "450 K": 3e-22}, "its_activation_energy_near_300_K_eV": 0.04}}, "hole_capture": {"reaction": "Ge_Si–N_i(0) + h⁺ → Ge_Si–N_i(+1)", "centre": "neutral", "energy_released_eV": {"HSE06": 0.99, "DD-r²SCAN": 1.02, "HISS": 1.15, "r²SCAN": 0.6}, "barrier_on_the_curves_eV": {"r²SCAN": 0.04}, "Marcus's_barrier_eV": {"HSE06": 0.17, "DD-r²SCAN": 0.18, "HISS": 0.21, "r²SCAN": 0.03}, "emitted_light_eV": {"HSE06": 0.56, "DD-r²SCAN": 0.59, "HISS": 0.66, "r²SCAN": 0.23}, "its_width_at_0_K_eV": {"HSE06": 0.42, "DD-r²SCAN": 0.43, "HISS": 0.46}, "absorbed_light_that_frees_the_carrier_eV": {"HSE06": 1.46, "DD-r²SCAN": 1.48, "HISS": 1.67, "r²SCAN": 1.01}, "doubts_on_the_cross_section": "With the coupling at Ge_Si–N_i(0) instead, HSE06 gives 1.9e-18 cm².", "direct_multiphonon_cross_section_at_300_K_cm²": {"HSE06": 2.3e-17, "DD-r²SCAN": 1.7e-17, "HISS": 1.3e-17, "r²SCAN": 2.3e-16}, "its_range_among_the_hybrids_in_decades": 0.2, "in_HSE06": {"coupling_eV_per_u½Å": 0.013, "coupling_taken_at": "Ge_Si–N_i(+1)", "Sommerfeld_factor_at_300_K": 1.0, "coefficient_at_300_K_cm³_per_s": 2.1e-10, "cross_section_cm²": {"150 K": 2.7e-17, "450 K": 2.5e-17}, "its_activation_energy_near_300_K_eV": 0.0}}, "agreement_between_methods": {"the_level_lies": {"in the gap's lower half": "HSE06, DD-r²SCAN, HISS and r²SCAN"}, "the_lower_barrier_on_the_curves_is": {"the hole's": "HSE06, DD-r²SCAN, HISS and r²SCAN"}, "the_electron's_capture_is": {"inverted": "HSE06, DD-r²SCAN, HISS and r²SCAN"}, "the_hole's_capture_is": {"inverted": "HSE06, DD-r²SCAN, HISS and r²SCAN"}, "range_of_λ_among_the_hybrids_as_percent_of_its_mean": 12}, "atoms_in_HSE06": {"orbital_that_takes_the_carrier": "By Löwdin's projections at x = 0.5 and one k-point, which can make like atoms differ, it has 62% on C1 (mostly p) and 8% on N1 (mostly p), and 5% on the half of the atoms that is furthest from the defect.", "bonds_and_near_distances_that_change_most_Å_from_+1_to_0": ["Si2–N1 1.779 → 1.712", "C1–N1 1.304 → 1.363", "Si1–N1 1.736 → 1.684", "C1–Si3 1.823 → 1.778", "C1–Ge1 1.901 → 1.857", "Si4–C5 1.882 → 1.846"], "columns": "atom | place at x = 0, in Å from the defect's middle | move to x = 1, in Å | moments at x = 0 and 1, in μB | Bader charges likewise", "nearest_atoms": ["N1 | 0.86 0.82 -0.59 | 0.02 0.06 -0.03 | 0.00 0.10 | -1.98 -2.04", "Ge1 | -0.86 -0.82 0.59 | 0.04 0.02 0.00 | 0.00 0.04 | 1.60 1.61", "C1 | 0.90 -0.20 0.20 | 0.00 -0.03 -0.05 | 0.00 0.50 | -0.32 -0.77", "Si1 | 0.83 0.38 -2.27 | 0.02 0.02 0.04 | 0.00 0.04 | 2.94 2.95", "Si2 | 0.87 2.28 0.43 | -0.01 -0.03 -0.03 | 0.00 0.03 | 2.93 2.96", "C2 | -0.73 -2.57 -0.18 | -0.01 0.00 0.01 | 0.00 0.02 | -2.52 -2.56", "C3 | -0.72 -0.66 2.51 | -0.01 -0.01 0.01 | 0.00 0.02 | -2.53 -2.57", "C4 | -2.26 0.28 -0.16 | 0.00 0.00 0.01 | 0.00 0.00 | -2.51 -2.53", "Si3 | 2.57 -0.78 0.64 | -0.05 -0.02 -0.04 | 0.00 0.05 | 2.88 2.89", "C5 | 2.39 -2.46 -0.14 | 0.03 -0.04 0.01 | 0.00 0.03 | -2.81 -2.87", "Si4 | 3.95 -3.32 0.49 | 0.00 -0.01 0.00 | 0.00 0.01 | 2.87 2.88"]}, "curves_in_HSE06": {"columns": "x | Q in u½Å | the cell's energy in eV above its own minimum, of Ge_Si–N_i(+1) | of Ge_Si–N_i(0). Brackets mark a point that the curve leaves out, as one charge's electrons are changing their state there or before it, and a dash one that wasn't obtained.", "points": ["-2.82 | -2.28 | 2.584 | (4.601)", "-2.05 | -1.65 | 1.392 | 3.173", "-1.33 | -1.08 | 0.597 | 1.937", "-0.64 | -0.52 | 0.140 | 0.990", "0.00 | 0.00 | 0.000 | 0.376", "0.25 | 0.20 | 0.021 | 0.213", "0.50 | 0.40 | 0.085 | 0.096", "0.75 | 0.61 | 0.191 | 0.024", "1.00 | 0.81 | 0.339 | 0.000", "1.60 | 1.30 | 0.868 | 0.144", "2.23 | 1.80 | 1.667 | 0.605", "2.86 | 2.32 | 2.719 | 1.404", "3.53 | 2.85 | 4.071 | 2.602"]}, "host_crystal": {"primitive_cell_Å": ["3.0779 0.0000 0.0000", "-1.5390 2.6655 0.0000", "0.0000 0.0000 10.0772"], "supercell_matrix": [[0, 4, 0], [2, -1, -1], [-5, -2, 0]], "nearest_image_Å": 12.3, "means_over_directions_in_r²SCAN": {"optical_permittivity": 6.64, "static_permittivity": 10.0, "mean_longitudinal_optical_phonon_meV": 121}, "masses_of_one_band_and_valley_in_HSE06": {"electron": {"density_of_states": 0.35, "harmonic_mean": 0.34}, "hole": {"density_of_states": 1.6, "harmonic_mean": 0.68}}}, "notes_on_the_results": {"notes_with_values_in_HSE06_unless_they_name_another_method": ["In the search for starts this pair at +1 and 0 lay above its separated parts at every Fermi level, so there it isn't bound, and would last only while they can't move."]}, "run_times": ["HSE06 relaxation and search for lower electronic states in our DFT code, 3 runs (161 atoms): 28 to 43 s each on one H100.", "HSE06 in our DFT code: both charges' relaxations, the points of both curves, and the searches for lower electronic states (161 atoms): 284 s on one H100.", "HSE06 relaxation of the perfect supercell, and band edges in the primitive cell, in our DFT code (160 atoms): 14 s on one H200.", "HSE06 electron–phonon couplings with the band edges in our DFT code (161 atoms): 147 s on one H100.", "DD-r²SCAN in our DFT code: both charges' relaxations, the points of both curves, and the searches for lower electronic states (161 atoms): 395 s on one H100.", "DD-r²SCAN relaxation of the perfect supercell, and band edges in the primitive cell, in our DFT code (160 atoms): 15 s on one H200.", "HISS in our DFT code: both charges' relaxations, the points of both curves, and the searches for lower electronic states (161 atoms): 334 s on one H100.", "HISS relaxation of the perfect supercell, and band edges in the primitive cell, in our DFT code (160 atoms): 38 s on one H200.", "r²SCAN in our DFT code: both charges' relaxations, the points of both curves, and the searches for lower electronic states (161 atoms): 1,566 s on 32 vCPUs (AMD EPYC 9755).", "r²SCAN relaxation of the perfect supercell, and band edges in the primitive cell, in our DFT code (160 atoms): 17 s on 32 vCPUs (AMD EPYC)."]}